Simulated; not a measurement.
{"formula": "CaMnF4", "space_group": "C2/c", "property": "magnetocrystalline anisotropy and orbital moments", "method": {"name": "r²SCAN with spin–orbit coupling, in the projected form, by second variation", "program": "dft", "known_error": "On insulators with first-row d³ or high-spin d⁵ ions in our tests, it missed the measured anisotropy by up to 0.35 meV per magnetic atom. On eight of those in the DFT code, second variation missed by up to 0.13 meV, which was half of that crystal's measured value, and gave the wrong sign for one with a tiny anisotropy. r²SCAN has no unique form for spins that can tilt. On 60 random magnets with small cells, in the DFT code but with older PAW data and coarser k-meshes, the spin–orbit part in its multicollinear form, which we trust less, differed from the projected form's by a median of 21%, and had the other sign for 6. In the projected form, second variation came within 10% of self-consistent runs for 56 of the 58 of those that had both."}, "notes": ["These values belong to the calculated collinear order, which may well not be the real one, and another order would have others.", "The anisotropy is for 0 K, and includes the dipolar energy.", "An element's sites are numbered as they come in the structure.", "The remaining notes are on the crystal's structure and ground state.", "In our tests on five chlorides and bromides, the gap in r²SCAN with a U was up to 1.5 eV too narrow. We have tested no fluoride, whose gap may be several eV too narrow.", "r²SCAN+U can choose the wrong magnetic order, or give one to a crystal that really has none."], "caution": "Some of these results are doubtful; see the notes after them.", "values": {"anisotropy_constant_MJ_per_m3": 0.027, "anisotropy_energy_meV_per_magnetic_atom": 0.013, "easy_axis": "[−0.29 0 1]", "hard_axis": "[0.87 0 1]", "direction_is_clear_of_the_known_error": false, "spin_magnetisation_T": 0.74}, "structure": {"cell": {"a": 7.224, "b": 10.935, "c": 5.306, "beta": 131.58}, "sites": [["Ca", "4e", 0, 0.1327, 0.25], ["Mn", "4e", 0, 0.6009, 0.25], ["F", "8f", 0.1707, 0.2797, 0.663], ["F", "8f", 0.2491, 0.4773, 0.2431]], "relaxed_in": "r²SCAN+U (U = 1.7 eV on Mn)", "starting_structure": "a calculated one from the Alexandria database"}, "ground_state": {"method": "r²SCAN+U", "program": "dft", "energy_above_hull_meV_per_atom": 12, "magnetic_order": "ferromagnetic", "kind_of_order_is_decided_in_this_method": false}, "notes_on_the_results": {"notes": ["Spin–orbit coupling is added to the collinear state by second variation. In r²SCAN the spin moments within atomic spheres are Mn 4.18, F1 0.04, F2 0.05 μB. This calculation leaves out the U, so its moments and gap differ from the ground state's. Without spin–orbit coupling, and on a rough k-mesh, the gap is about 3.5 eV.", "The easiest direction comes out as [−0.29 0 1]. Spins along b cost 0.0132 meV per magnetic atom more, and along [0.87 0 1], the hardest, 0.0469. The barrier between the first two is K = 0.0270 MJ/m³. K is less than semilocal functionals usually miss by in an insulator, so which direction is easier isn't settled.", "In meV per magnetic atom, the energy along b less that along [−0.29 0 1] is made of +0.0082 from spin–orbit coupling in second variation and +0.0050 from the dipolar fields between the atoms (without a sample's shape). Half the change in each element's spin–orbit energy is Ca +0.0000, Mn +0.0123, F −0.0037. That splits what two elements cause together equally between them, and would add up to the first part if second order were exact.", "Orbital moments projected on orthogonalised (Löwdin) atomic orbitals are all under 0.002 μB.", "The anisotropy field 2|K|/M would be 0.091 T and the hardness 0.25, but no field, magnetic hardness or energy product is given as a value, since K's sign isn't settled.", "The dipolar part is summed over the spin density of the run without spin–orbit coupling. It leaves out each atom's field on itself, taking an atom to be all the points that lie nearest to it. With touching spheres as the atoms, it would be −0.0032 meV per magnetic atom, in place of +0.0050.", "In its projected form, r²SCAN sees the spin density only along the direction that is being tested, so a tilt of the spins away from that direction has no exchange field.", "The finest k-mesh has 600 points, with a smearing of 0.05 eV. The directions are compared by their free energies at that smearing. The PAW data and the cutoff, of 627 eV, are the defaults of the DFT code.", "The remaining notes are on the crystal's structure and ground state.", "The magnetic order is undecided, since the lowest states are too close to rank with confidence.", "The gap depends on the order: in r²SCAN+U and on the same k-points, another state, with opposed spins and no net moment, has a gap that is 0.38 eV wider."]}, "run_times": {"this_property": ["r²SCAN single point (12 atoms, 75 k-points, spin-polarised): 18 s on 4 vCPUs (Intel Xeon).", "NumPy and SciPy, dipolar sum over the spin density: 7 s on 4 vCPUs (Intel Xeon).", "r²SCAN single point with force-theorem magnetic anisotropy, continued from the converged state (12 atoms, 75 k-points, 600-point k-mesh for the non-self-consistent bands, spin-polarised): 2.6 min on 4 vCPUs (Intel Xeon).", "Together these used 12 vCPU-minutes."]}}